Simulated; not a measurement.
{"material": "amorphous SiO₂/largely crystalline HfO₂ with an oxide layer of 75% Nb and 25% La", "family": "dipole layers between amorphous silica and largely crystalline hafnia", "design": {"dopant": "Nb", "codopant": "La", "share": 25}, "added_cations_1e14_per_cm2": {"La": 1.81, "Nb": 5.44}, "method": "Learned potentials made this structure. NEP89 quenched the two films, and PET-MAD relaxed them, and then, with every mass set to 25 u, melted the middle of the stack at 5000 K, held it at 3200 K for 4.5 ps, cooled it to 1400 K in 9 ps and then to 100 K, and relaxed it. r²SCAN at 500 eV (PAW, Γ point, dipole correction) then relaxed it for up to 12 steps, towards 0.12 eV/Å. Atoms tagged 0 stayed where the potentials put them, and those tagged 2 moved as one body. The undoped stacks' and crystalline oxides' values were calculated beforehand in the DFT code, with the same PAW files. A threshold shift is the vacuum step of a blank, which is the same stack with a layer of HfO₂, less this stack's.", "check_against_measurements": "This method missed its check: for six elements, differences between mean shifts were 0.32 V off, where 0.25 was allowed and predicting no change gives 0.44. That supports a large change's direction, and not its size. The other quantities are unchecked. No measured shift was compared for Nb.", "limits": "There is no silicon channel, gate metal or fixed charge, and the layer was put at the interface by hand. The potentials have no explicit long-range electrostatics. PET-MAD's energies favour large dipoles more than r²SCAN's do, so it probably exaggerates differences between layers. The slab's free faces can set its gap. The melt's height is fixed by an assumed volume for each oxide, which the added thickness mostly repeats.", "note": "This is one small glass. Its step scatters from glass to glass by 0.6 to 1.2 V, depending on the layer, so only the mean of many is a prediction. A state's shares are as the DFT code divides it among the atoms, and another division would give other shares.", "zero_of_the_shifts": "The blank only adds HfO₂ to HfO₂, which should shift nothing, yet its vacuum step lies 0.26 ± 0.05 V from that of the stack with no layer, for an unknown cause. So the zero of these shifts is unsure by about that much, and those from the blank were mostly more negative than the measured ones. This layer's mean shift is negative from the blank and positive from the stack with no layer, so the calculation doesn't show which way it moves a threshold.", "threshold_shift_of_all_cells_V": {"mean": -0.256, "standard_error": 0.071, "cells": 127, "mean_from_the_stack_with_no_layer": 0.009}, "r2SCAN": {"vacuum_step_hafnia_less_silica_eV": -1.649, "slab_gap_eV": 3.416, "highest_filled_state_shares": {"Si": 0.04, "O": 0.95, "Hf": 0.0, "Nb": 0.0, "La": 0.0}, "lowest_empty_state_shares": {"Si": 0.0, "O": 0.32, "Hf": 0.06, "Nb": 0.61, "La": 0.01}, "threshold_shift_V": 0.044, "largest_force_left_eV_per_angstrom": 0.082, "dopants": {"La": {"effective_coordination_number": 5.01, "oxygen_bond_angstrom": 2.373, "share_of_its_oxygens_on_Si": 0.33, "share_of_its_oxygens_on_Hf": 0.56}, "Nb": {"effective_coordination_number": 5.3, "oxygen_bond_angstrom": 1.961, "share_of_its_oxygens_on_Si": 0.3, "share_of_its_oxygens_on_Hf": 0.52}}, "Si_O_Si_bridges": 41, "oxygens_on_one_Si": 14, "O_O_bonds": 0}, "structure_from_the_learned_potentials": {"cell_angstrom": [10.5, 10.5, 30.0], "elements": "Si Si O O Si O O Si O Si Si Si O O O O Si Si O O O O Si O O O O O Si O Si O O O O O Si O Si O Si O O O O O O O O O Si O Si Si Si Si O Si O O O O O Si Si O O O O O O Si O Hf O Hf O O O O O O O O O Hf O Hf Hf O O O O O O Hf Hf O Hf Hf O O O O O O Hf Hf O Hf Hf Hf O O Hf O Hf O O Hf O Hf O O Hf Hf O Hf O O O O O O Hf O O O O Hf O Hf O O O O Nb La O O O O O O O O La O Nb O O Nb Nb O Nb O O O Nb O", "tags": "01100001000110100010110101011010010101101011100000010111000111101101010122212111112121121221121211112112222111212221222222221211222111221122111111111111111111111111111111", "positions_angstrom": [[4.136, 7.156, 6.424], [9.351, 7.675, 13.823], [5.361, 3.046, 10.517], [8.192, 3.64, 8.742], [0.783, 10.255, 6.076], [3.46, 0.611, 9.108], [5.888, 6.121, 8.643], [5.612, 7.87, 15.889], [10.328, 5.417, 8.021], [1.398, 2.364, 6.57], [1.23, 7.497, 5.995], [6.53, 7.092, 12.986], [9.993, 7.171, 12.176], [1.045, 3.868, 6.146], [2.775, 2.668, 10.394], [9.166, 0.664, 8.941], [3.33, 0.616, 7.501], [4.938, 7.411, 9.04], [6.445, 7.344, 17.221], [4.761, 0.127, 6.962], [7.424, 5.468, 13.334], [7.832, 8.006, 13.554], [5.347, 4.935, 7.621], [3.253, 0.21, 11.607], [4.253, 4.158, 8.53], [5.962, 6.838, 14.699], [7.31, 9.97, 7.177], [1.113, 6.422, 10.134], [8.77, 6.794, 10.878], [4.71, 5.647, 6.305], [8.755, 3.69, 10.249], [0.608, 2.029, 7.951], [0.932, 1.259, 5.441], [1.048, 0.678, 10.205], [3.703, 7.352, 7.983], [0.756, 4.898, 12.499], [5.804, 9.42, 7.245], [3.532, 5.013, 10.908], [6.305, 2.583, 11.732], [8.168, 1.87, 6.796], [10.47, 1.538, 9.357], [9.794, 10.191, 6.672], [9.589, 6.468, 14.905], [10.03, 9.058, 14.262], [5.545, 8.628, 12.725], [0.265, 6.257, 5.552], [1.03, 7.616, 7.625], [5.348, 8.243, 6.177], [2.071, 10.156, 7.094], [5.714, 8.797, 8.749], [7.937, 3.423, 7.169], [10.114, 2.816, 10.269], [8.584, 0.428, 7.419], [2.612, 1.054, 10.387], [3.972, 3.726, 10.071], [1.049, 6.261, 11.765], [6.418, 3.913, 6.992], [10.377, 4.962, 6.459], [2.784, 7.264, 5.567], [4.288, 7.502, 10.489], [9.006, 5.202, 10.722], [7.809, 2.983, 11.343], [6.788, 0.703, 17.45], [0.256, 6.779, 8.79], [3.886, 6.416, 11.624], [7.307, 7.173, 11.342], [2.973, 2.084, 6.871], [9.407, 7.449, 9.506], [0.846, 8.879, 5.225], [8.095, 3.142, 14.532], [8.918, 4.305, 6.214], [3.639, 4.221, 16.317], [3.547, 0.33, 24.711], [10.167, 7.327, 23.248], [6.033, 2.078, 22.947], [8.583, 5.556, 20.589], [6.03, 5.577, 22.955], [4.704, 7.398, 21.126], [9.856, 3.9, 21.017], [5.153, 1.993, 19.367], [9.962, 1.809, 19.108], [1.626, 7.535, 17.599], [0.781, 9.076, 22.955], [7.307, 5.697, 18.884], [0.779, 5.578, 22.961], [8.678, 9.06, 20.653], [9.735, 5.939, 18.642], [2.254, 2.078, 24.339], [6.103, 0.141, 19.213], [8.795, 3.826, 24.716], [8.756, 2.083, 22.752], [4.525, 0.582, 14.094], [2.063, 2.036, 19.273], [3.509, 2.085, 22.755], [4.383, 3.784, 17.623], [10.166, 3.827, 23.244], [3.538, 1.905, 20.622], [7.256, 3.832, 20.729], [8.283, 6.416, 17.118], [8.633, 2.235, 20.592], [6.031, 9.076, 22.952], [2.071, 4.149, 16.232], [4.833, 9.013, 19.128], [3.507, 9.075, 22.759], [3.545, 3.827, 24.714], [8.753, 5.576, 22.759], [2.253, 5.576, 24.344], [0.77, 7.208, 19.343], [2.311, 9.58, 18.977], [3.404, 9.132, 20.646], [2.252, 9.076, 24.343], [5.384, 0.604, 15.975], [8.795, 0.33, 24.706], [8.794, 7.327, 24.718], [7.502, 9.076, 24.34], [9.926, 7.177, 21.073], [10.17, 0.328, 23.239], [6.354, 3.826, 24.765], [3.504, 5.576, 22.758], [7.504, 2.078, 24.336], [3.544, 7.326, 24.712], [4.919, 0.328, 23.241], [6.356, 0.329, 24.765], [1.104, 3.826, 24.771], [3.396, 5.745, 20.656], [7.502, 5.576, 24.342], [7.417, 4.904, 16.196], [5.873, 3.914, 19.123], [1.106, 0.328, 24.766], [1.104, 7.329, 24.775], [6.354, 7.328, 24.768], [7.509, 0.513, 20.588], [1.581, 9.433, 15.563], [10.295, 9.077, 19.447], [4.916, 3.827, 23.24], [8.756, 9.073, 22.757], [1.794, 5.323, 19.568], [2.203, 7.488, 20.756], [0.782, 2.079, 22.952], [4.916, 7.325, 23.242], [4.292, 3.837, 20.967], [6.068, 7.37, 19.437], [3.812, 0.187, 17.015], [2.126, 0.297, 21.033], [5.795, 3.212, 13.106], [7.394, 8.968, 19.127], [2.621, 9.086, 17.006], [0.73, 3.711, 18.253], [6.164, 2.504, 15.783], [9.681, 3.397, 16.544], [4.796, 5.738, 19.232], [7.428, 7.26, 20.94], [7.576, 2.999, 18.314], [4.721, 0.248, 21.093], [4.529, 4.604, 15.081], [0.635, 0.069, 17.521], [10.044, 4.28, 14.323], [4.032, 7.952, 16.319], [10.089, 9.756, 16.099], [6.207, 0.938, 11.801], [6.107, 9.348, 15.517], [0.791, 0.389, 19.533], [4.889, 10.309, 12.517], [9.967, 0.376, 21.128], [6.455, 4.396, 14.497], [2.456, 6.92, 12.282], [5.174, 6.167, 12.517], [9.185, 8.336, 16.837], [8.008, 2.422, 16.503], [8.965, 0.781, 15.958]]}, "structure_after_r2SCAN": {"cell_angstrom": [10.5, 10.5, 30.0], "elements": "Si Si O O Si O O Si O Si Si Si O O O O Si Si O O O O Si O O O O O Si O Si O O O O O Si O Si O Si O O O O O O O O O Si O Si Si Si Si O Si O O O O O Si Si O O O O O O Si O Hf O Hf O O O O O O O O O Hf O Hf Hf O O O O O O Hf Hf O Hf Hf O O O O O O Hf Hf O Hf Hf Hf O O Hf O Hf O O Hf O Hf O O Hf Hf O Hf O O O O O O Hf O O O O Hf O Hf O O O O Nb La O O O O O O O O La O Nb O O Nb Nb O Nb O O O Nb O", "tags": "01100001000110100010110101011010010101101011100000010111000111101101010122212111112121121221121211112112222111212221222222221211222111221122111111111111111111111111111111", "positions_angstrom": [[4.136, 7.156, 6.424], [9.55, 7.698, 13.797], [5.446, 3.21, 10.605], [8.192, 3.64, 8.742], [0.783, 10.255, 6.076], [3.46, 0.611, 9.108], [5.888, 6.121, 8.643], [5.998, 8.066, 15.849], [10.328, 5.417, 8.021], [1.398, 2.364, 6.57], [1.23, 7.497, 5.995], [6.67, 7.18, 12.973], [10.114, 7.17, 12.147], [1.045, 3.868, 6.146], [2.868, 2.681, 10.434], [9.166, 0.664, 8.941], [3.33, 0.616, 7.501], [4.938, 7.411, 9.04], [6.932, 7.55, 17.122], [4.761, 0.127, 6.962], [7.557, 5.574, 13.241], [8.044, 8.056, 13.525], [5.347, 4.935, 7.621], [3.296, 0.248, 11.635], [4.253, 4.158, 8.53], [6.173, 6.969, 14.682], [7.31, 9.97, 7.177], [1.176, 6.441, 10.094], [8.838, 6.824, 10.878], [4.71, 5.647, 6.305], [8.829, 3.723, 10.215], [0.608, 2.029, 7.951], [0.932, 1.259, 5.441], [1.074, 0.711, 10.226], [3.703, 7.352, 7.983], [0.894, 4.918, 12.429], [5.804, 9.42, 7.245], [3.586, 5.068, 10.931], [6.432, 2.632, 11.735], [8.168, 1.87, 6.796], [10.484, 1.536, 9.353], [9.794, 10.191, 6.672], [9.797, 6.49, 14.898], [10.319, 9.05, 14.206], [5.724, 8.721, 12.726], [0.265, 6.257, 5.552], [1.03, 7.616, 7.625], [5.348, 8.243, 6.177], [2.071, 10.156, 7.094], [5.714, 8.797, 8.749], [7.937, 3.423, 7.169], [10.194, 2.869, 10.21], [8.584, 0.428, 7.419], [2.647, 1.072, 10.403], [4.028, 3.774, 10.1], [1.144, 6.302, 11.716], [6.418, 3.913, 6.992], [10.377, 4.962, 6.459], [2.784, 7.264, 5.567], [4.326, 7.547, 10.498], [9.063, 5.24, 10.679], [7.93, 2.97, 11.302], [7.261, 0.871, 17.316], [0.256, 6.779, 8.79], [3.966, 6.466, 11.649], [7.39, 7.253, 11.326], [2.973, 2.084, 6.871], [9.45, 7.49, 9.506], [0.846, 8.879, 5.225], [8.57, 3.356, 14.583], [8.918, 4.305, 6.214], [3.971, 4.311, 16.274], [4.045, 0.572, 24.603], [10.665, 7.57, 23.139], [6.531, 2.32, 22.839], [9.055, 5.791, 20.489], [6.529, 5.819, 22.846], [5.208, 7.643, 21.02], [10.343, 4.118, 20.86], [5.615, 2.215, 19.245], [10.434, 1.98, 18.986], [2.032, 7.811, 17.499], [1.28, 9.318, 22.847], [7.782, 5.886, 18.802], [1.278, 5.82, 22.852], [9.176, 9.299, 20.552], [10.206, 6.153, 18.565], [2.752, 2.321, 24.231], [6.614, 0.382, 19.118], [9.294, 4.069, 24.608], [9.255, 2.325, 22.644], [4.772, 0.686, 14.047], [2.534, 2.246, 19.186], [4.008, 2.327, 22.647], [4.692, 4.032, 17.627], [10.665, 4.07, 23.136], [4.026, 2.137, 20.51], [7.706, 4.094, 20.682], [8.735, 6.522, 16.983], [9.066, 2.485, 20.443], [6.53, 9.319, 22.844], [2.397, 4.217, 16.143], [5.355, 9.27, 19.035], [4.006, 9.318, 22.65], [4.043, 4.069, 24.606], [9.252, 5.819, 22.651], [2.751, 5.818, 24.236], [1.24, 7.415, 19.256], [2.833, 9.846, 18.88], [3.915, 9.371, 20.537], [2.751, 9.318, 24.234], [5.789, 0.775, 15.841], [9.294, 0.572, 24.598], [9.292, 7.57, 24.609], [8.0, 9.318, 24.232], [10.421, 7.411, 20.981], [10.668, 0.57, 23.131], [6.853, 4.068, 24.657], [4.003, 5.819, 22.649], [8.002, 2.321, 24.228], [4.042, 7.569, 24.604], [5.418, 0.57, 23.133], [6.855, 0.572, 24.657], [1.602, 4.068, 24.663], [3.896, 5.999, 20.55], [8.0, 5.818, 24.234], [7.626, 5.04, 16.218], [6.329, 4.152, 19.055], [1.605, 0.571, 24.657], [1.602, 7.572, 24.667], [6.852, 7.57, 24.66], [8.005, 0.74, 20.515], [1.951, 9.647, 15.385], [10.801, 9.299, 19.371], [5.414, 4.069, 23.132], [9.254, 9.316, 22.649], [2.28, 5.565, 19.495], [2.71, 7.738, 20.625], [1.28, 2.322, 22.844], [5.415, 7.568, 23.133], [4.791, 4.076, 20.846], [6.575, 7.613, 19.318], [4.227, 0.436, 16.895], [2.618, 0.52, 20.954], [6.135, 3.176, 13.2], [7.907, 9.214, 19.03], [2.981, 9.378, 16.896], [1.158, 3.925, 18.294], [6.593, 2.668, 15.784], [9.996, 3.744, 16.665], [5.284, 5.993, 19.128], [7.922, 7.497, 20.831], [8.035, 3.093, 18.385], [5.222, 0.495, 20.992], [4.843, 4.634, 15.017], [1.142, 0.179, 17.404], [10.681, 4.25, 14.441], [4.446, 8.224, 16.336], [10.511, 9.886, 15.979], [6.245, 0.992, 11.679], [6.534, 9.523, 15.429], [1.283, 0.592, 19.449], [4.989, 10.36, 12.467], [10.473, 0.601, 21.025], [6.792, 4.5, 14.503], [2.522, 6.976, 12.282], [5.258, 6.279, 12.541], [9.638, 8.486, 16.776], [8.428, 2.566, 16.492], [9.491, 1.021, 15.878]]}, "run_times": ["melt and quench of 2 cells with the learned potential PET-MAD, 64 runs (170 atoms): 2,543 to 5,488 s each on 4 vCPUs (AMD EPYC, Intel Xeon).", "r²SCAN relaxation, 128 runs (170 atoms): 110 to 845 s each on 16 vCPUs (AMD EPYC, Intel Xeon).", "HSE06 single point, 4 runs (170 atoms): 463 to 545 s each on 16 vCPUs (AMD EPYC)."]}